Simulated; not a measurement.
{"formula": "C6H9GdO9", "space_group": "P2_1", "property": "band gap and magnetic moments under pressure", "method": {"name": "r²SCAN+rVV10, from cells of slightly less and more volume with the shape and atoms relaxed, at 0 K", "program": "dft", "known_error": "In our tests of r²SCAN on nine mostly stiff crystals without moments, the gap's dE/d ln V was on average 1.0 eV from the measured one and its dE/dP 7 meV per GPa, though a soft crystal's error per GPa can be many times that, and those tests say nothing of a magnet's slopes."}, "notes": ["The remaining notes are on the crystal's structure and ground state.", "The gap in r²SCAN+rVV10 is typically 20 to 30% too narrow, by our tests.", "r²SCAN+rVV10 can choose the wrong magnetic order, or give one to a crystal that really has none."], "caution": "The crystal's structure or ground state is in some doubt; see the notes after the results.", "values": {"gap_slope_with_pressure_meV_per_GPa": 73.5, "gap_slope_with_log_volume_eV": -1.79, "least_direct_gap_slope_with_log_volume_eV": -1.84, "log_moment_slope_with_log_volume": 0.0, "hydrostatic_bulk_modulus_GPa": 24.3}, "structure": {"cell": {"a": 8.016, "b": 7.887, "c": 8.386, "beta": 117.45}, "sites": [["Gd", "2a", 0.1587, 0, 0.3149], ["H", "2a", 0.1314, 0.8368, 0.6175], ["H", "2a", 0.1279, 0.7131, 0.966], ["H", "2a", 0.1407, 0.0147, 0.8169], ["H", "2a", 0.2733, 0.4923, 0.6189], ["H", "2a", 0.3495, 0.5571, 0.1739], ["H", "2a", 0.3562, 0.0944, 0.8407], ["H", "2a", 0.3568, 0.4269, 0.0057], ["H", "2a", 0.43, 0.6513, 0.7511], ["H", "2a", 0.4857, 0.8227, 0.3252], ["C", "2a", 0.1154, 0.2075, 0.6301], ["C", "2a", 0.1408, 0.3632, 0.0741], ["C", "2a", 0.2152, 0.0547, 0.7418], ["C", "2a", 0.2632, 0.4942, 0.046], ["C", "2a", 0.404, 0.636, 0.4902], ["C", "2a", 0.4087, 0.5511, 0.6535], ["O", "2a", 0.0364, 0.8775, 0.0197], ["O", "2a", 0.0559, 0.2013, 0.4613], ["O", "2a", 0.0986, 0.3338, 0.7111], ["O", "2a", 0.155, 0.6126, 0.9103], ["O", "2a", 0.2204, 0.249, 0.1876], ["O", "2a", 0.2291, 0.9217, 0.6355], ["O", "2a", 0.2564, 0.7135, 0.3878], ["O", "2a", 0.4408, 0.9329, 0.2667], ["O", "2a", 0.4523, 0.1278, 0.5355]], "relaxed_in": "r²SCAN+rVV10", "starting_structure": "a measured one from the Crystallography Open Database"}, "ground_state": {"method": "r²SCAN+rVV10", "program": "dft", "energy_above_hull_meV_per_atom": 134, "band_gap_eV": 4.59, "magnetic_order": "ferromagnetic", "kind_of_order_is_decided_in_this_method": false}, "notes_on_the_results": {"notes": ["With 2% less and more volume (steps of 0.02 in ln V), and the shape and atoms relaxed, in the same magnetic order, the pressure changes by +0.52 and −0.45 GPa, which is a bulk modulus of 24.3 GPa. Each 1% of volume changes a by 0.35%, b by 0.27% and c by 0.42%, and the angles too.", "The r²SCAN+rVV10 gap changes by +35 meV when squeezed and by −36 meV when stretched, so dE/d ln V is −1.79 eV and dE/dP is 73.5 meV per GPa.", "The least direct gap changes by +36 meV when squeezed and by −37 meV when stretched, so its dE/d ln V is −1.84 eV and its dE/dP is 75.6 meV per GPa.", "The integral of the spin density's size, which is 0.28 μB per atom, changes by 0.00% when squeezed and by 0.00% when stretched, so d ln m/d ln V is 0.00. The net moment doesn't change.", "The remaining notes are on the crystal's structure and ground state.", "The magnetic order is undecided, since the lowest states are too close to rank with confidence.", "The gap depends on the order: in r²SCAN+rVV10 and on the same k-points, another state, with opposed spins and no net moment, has a gap that is 0.06 eV wider."]}, "run_times": {"this_property": ["r²SCAN+rVV10 relaxation in a fixed cell, 9 runs (50 atoms, 90 k-points, spin-polarised): from 87 s (4 steps) to 4.1 min (8 steps) on 16 vCPUs (AMD EPYC), summing to 24 min.", "r²SCAN+rVV10 single point with band energies, 3 runs (50 atoms, 90 k-points, spin-polarised): from 63 s to 66 s (both of those: bands at 37 k-points) on 16 vCPUs (AMD EPYC), summing to 3.2 min.", "Together these used 7.3 vCPU-hours."]}}